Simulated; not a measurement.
{"film": "amorphous In₂O₃", "defect": "one Cl in place of an O", "series": "Cl atoms in place of O in amorphous In₂O₃, from site to site", "method": "Plane-wave PAW DFT in our DFT code, at the one k-point (¼, ¼, ¼) and at the film's own fixed lattice. r²SCAN found the structures, with the middle of a smooth cutoff at 330 eV in the searches and then at 540 eV. HSE06, DD-PBE0 and HISS are single points at those structures, at 510 eV. DD-PBE0 has 1/ε∞ = 0.243 of exact exchange, by the film's calculated ε∞, and HISS is a double range-separated hybrid. An even number of electrons was relaxed without spin, and then tested for a lower magnetic state in r²SCAN, but not in the hybrids. \"HSE06, relaxed\" is no single point, but has each structure converged again in HSE06. At each charge DFT relaxed starting structures about the site. Where a first round of those gave a form of the wanted sort, with an even number of electrons, a learned potential proposed more. The lowest form of that sort was taken, which needn't be the lowest in the cell. Where hops were searched, it then settled, step by step, into any lower minimum that it reaches with its charge kept, either over less than 0.2 eV or, if that minimum is no hop away, by a way no higher than its lowest hop. The film wasn't annealed about it. At +1 it's the ion Cl⁻ at the chosen O's site, or within 2.5 Å of it. At −1, r²SCAN searched for a form that traps two further electrons on metals, of which one lies within 4.2 Å of that site or of the ion. Where there is none, or the level (+1/−1) lies over the conduction edge, it's a shallow donor as far as this search shows, and any such trap is at most metastable. Its starts had the ion at or beside its site, so that form and level are for an ion that has had no time to diffuse away. Parting into a neutral vacancy and a distant ion is often lower, and is estimated apart, where both were calculated. That adds the vacancy's formation energy to that of the added ion that is its cell's lowest in r²SCAN, with no interaction or barrier. Charge 0 wasn't searched, since all three traps of one electron that we tested gave it to the band in a larger cell. A formation energy has the Fermi level at the same method's conduction edge, counts Cl from ½Cl₂ and O from ½O₂ at rest, and has Kumagai and Oba's correction for a charge's images. A level (q/q′) is the Fermi level at which those charges' lowest forms tie. Unless they say otherwise, levels are counted from the same method's conduction edge in the perfect cell, with its atoms at rest, so a positive one is in the band. The valence edge is that cell's highest filled level, and a level under it means that the holes would rather be in the band. Two charges' forms may lie at different places, and what is calculated from both then includes the energy of that move. The edges are from a 2×2×2 mesh through Γ. Electrons that spread over more than a quarter of the atoms are the band's, and give no value. Atoms' charges and spins, lengths and harmonic wavenumbers are r²SCAN's, the last with all but the defect's own atoms held. A free energy adds the ideal gases, those atoms' modes and an O₂'s spin states, less the chosen O's three modes for each O of the film that those atoms include or replace, and no other change in the film's vibrations or edges. To see whether the glass itself had relaxed, each of r²SCAN's forms was undone and relaxed, which can miss a gain. A form one hop away wasn't, and may include one. It's the end of a hop that was recorded, and others may end lower. In, Ga and Zn count as bonded to O, F or N within 2.65, 2.35 and 2.5 Å, and to Cl within 0.35 more. Two anions are bonded within 2.1 Å, or 2.3 with Cl. A metal's count of O leaves out an added O₂. Its bond to O is broken or made if it passes that length by 0.15 Å on both sides. Coordinates are in Å from the middle of the defect's anions, or from the O that has most of a lone hole, as are a form's distances to the chosen site and to other forms. The film's change leaves out any atom that is added or taken out, with its bonds.", "film's_making": "The film is modelled by 7 cubic, periodic and stoichiometric cells of 180 atoms, with no surface and no hydrogen of their own. A learned potential cooled each from a melt, at 30 K/ps from 1,900 to 700 K, at no pressure. Most compositions were cooled more slowly, but those like this one then tend to crystallise. 5 more of this film's cells were dropped for beginning to crystallise. r²SCAN relaxed the cells to zero pressure, though a cube keeps a shear stress of about 1 GPa, and aged them: it put a vacancy (neutral, and +2) or a proton at each O, or a hydride beside each metal atom, relaxed, undid that and relaxed again, and kept any form that was over 0.04 eV lower with no O–O or metal–metal bond. A wider search can still find lower ones. A sputtered or ALD film isn't made so, and its structure may differ.", "known_errors": "At 30 sites of ten such defects in three compositions, r²SCAN's search was repeated with up to twice the starts and other random shakes. Of their 55 forms, 51 kept their energy within 0.05 eV. The other four differed by 0.3 to 0.5 eV (20 to 35% of r²SCAN's mean gap), two each way, so a search can miss a lower form. The two that fell were among the five traps beside F or Cl, so the level (+1/−1) may well be too high, there by 0.15 eV. In cells four times as large, relaxed again in r²SCAN at the lower cutoff and with no new search, 55 formation energies moved by 0.13 eV, and 39 levels by 0.12 (root mean squares; both about 9% of that gap). Those of charged added O, of two holes and of two trapped electrons moved by up to 0.5. At the same structures, 16 r²SCAN levels differed in VASP by 0.04 eV, and 47 formation energies by 0.08 (root mean squares; 3 and 6% of that gap). At 15 sites this defect's formation energy at +1 was higher there, by 0.13 eV (9%) on average, for a reason that we haven't traced. From each method's conduction edge, 27 two-electron levels of added O, and of N, F or Cl in an O's place, lay on average 0.60 eV higher in r²SCAN than in the RPA with G₀W₀'s edge, and 0.42 higher in HSE06 (20 and 14% of G₀W₀'s gap). DD-PBE0's and HISS's differed from the RPA's by 2 and 4% of it (root mean squares).", "lab_check": "No energy or level of this defect in an amorphous film was compared with a measurement, so those and their trends with composition are unchecked. In crystals, the enthalpies of making ZnCl₂, GaCl₃ and InCl₃ from their metals' oxides and Cl₂, with O₂ given off, were compared with measured ones, at 298 K and with r²SCAN's harmonic modes. HSE06's were 0.06 eV off for each Cl (a root mean square; 25% of these small enthalpies), within our bar of 0.2 eV, r²SCAN's 28%, DD-PBE0's 24% and HISS's 9%. HSE06's changes between metals were off by 12% of the measured changes, within our bar of 50%. None has dispersion, which would lower these open crystals, so errors may cancel there. HSE06's gap of amorphous InGaZnO₄ is 21% under measured ones, and DD-PBE0's and HISS's are 8 to 9% over.", "cell": {"atoms": "In72 O108", "side_Å": 13.43, "film's_density_g/cm³": 6.77}, "site": "cell 5, site 174 (In3), an O that was chosen at random, apart from its cell's others", "that_O_in_the_perfect_film": {"its_metals_(and_how_many_O_each_has)": "In at 2.09 Å (5 O), In at 2.14 Å (6 O), In at 2.17 Å (6 O)", "Bader_charge_e": -1.28, "electron's_potential_energy_over_the_mean_at_O_eV": 0.28, "atoms_within_3.5_Å_of_it_xyz": "O 0.00 0.00 0.00; In 0.58 -1.92 0.58; In -1.13 0.24 -1.80; In 1.73 1.29 -0.24; O 0.36 1.97 -1.77; O -1.77 1.61 1.58; O -0.68 -2.65 -1.15; O 0.65 -1.23 2.69; O 2.11 -2.15 -0.84; O 3.00 0.05 1.01; In -0.97 3.01 0.12; In -0.78 0.59 3.03; O 1.03 3.01 0.84; O 0.27 -0.54 -3.28; O -3.07 -0.61 -1.30; O -2.50 2.12 -1.05; In -3.34 0.71 0.48"}, "cell's_gap_eV": {"r²SCAN": 1.09, "HSE06": 1.99, "DD-PBE0": 2.61, "HISS": 2.88, "HSE06, relaxed": 2.06}, "calculated_static_permittivity_in_the_correction": 15.9, "charges": [{"charge": "+1", "starting_structures": "25", "it_is": "a chloride ion", "its_anions": [{"atom": "Cl", "its_metals_(and_how_many_O_each_has)": "In at 2.52 Å (3 O), In at 2.73 Å (5 O), In at 2.95 Å (5 O)", "Bader_charge_e": -0.68}], "from_the_chosen_site_Å": 0.75, "film's_change": {"furthest_move": "In by 0.96 Å", "move_over_0.5_Å": "1 In and 2 O", "bonds_broken": "2 In–O", "bonds_made": "1 In–O"}, "atoms_within_3.5_Å_xyz": "Cl 0.00 0.00 0.00; In 1.73 -1.75 0.52; In -0.94 0.93 -2.39; O -1.47 2.21 1.06; In 2.19 1.88 -0.61; In -0.61 1.33 2.65; O 0.65 2.37 -2.01; O -0.50 -2.53 -1.99; O -2.75 -0.04 -1.78; O 1.67 -1.31 2.51; In -3.04 1.27 0.02; O 2.52 -1.68 -1.36; O 3.23 0.44 0.58", "its_own_atoms'_wavenumbers_cm⁻¹": [269, 150, 118], "formation_energy_eV": {"r²SCAN": 0.41, "HSE06": 0.45, "DD-PBE0": 0.74, "HISS": 0.7, "HSE06, relaxed": 0.53}, "of_which_the_images'_correction_in_r²SCAN_eV": 0.08, "to_add_for_a_free_energy_eV": {"against": "1 bar of Cl₂ and 0.2 bar of O₂", "100 °C": -0.05}}, {"charge": "−1", "starting_structures": "33, of which 33 shared their charge with a band, or had no bond to hold it", "no_form": "r²SCAN found none here, and the hybrids weren't tried."}], "levels_from_the_conduction_edge_eV": "None was found: in r²SCAN no form kept further electrons at the defect, so there it's probably a shallow donor.", "formation_energy_of_this_site's_bare_vacancy,_before_any_settling_elsewhere,_by_charge_eV": {"+2": {"r²SCAN": 1.22, "HSE06": 1.17, "DD-PBE0": 1.74, "HISS": 2.16, "HSE06, relaxed": 1.3}}, "energy_of_filling_it_from_½Cl₂,_with_electrons_at_the_conduction_edge_eV": {"from charge +2 to +1": {"r²SCAN": -0.81, "HSE06": -0.72, "DD-PBE0": -1.0, "HISS": -1.46, "HSE06, relaxed": -0.77}}, "note_on_the_runs": "A run of rough relaxations has up to four, with the time of all and the steps of the longest.", "run_times": ["rough r²SCAN relaxations of a search, in our DFT code, 18 runs (180 atoms): 196 to 1,553 s each on 4 vCPUs (AMD EPYC, Intel Xeon).", "relaxations with a learned potential, and not DFT (180 atoms): 8 s on one shared H100.", "r²SCAN relaxation and single point, in our DFT code (180 atoms): 627 s on 8 vCPUs (Intel Xeon).", "single points in HSE06, DD-PBE0, HISS, with the search for lower states, in our DFT code (180 atoms): 46 s on one H100.", "HSE06 relaxation and single point, in our DFT code (180 atoms): 27 s on one H100.", "r²SCAN force constants by finite differences, in our DFT code, 2 runs (180 atoms): 316 to 589 s each on 8 vCPUs (AMD EPYC, Intel Xeon).", "the molecule Cl₂ in each method, with its modes, in our DFT code (2 atoms): 307 s on 8 vCPUs (Intel Xeon).", "the molecule O₂ in each method, in our DFT code (2 atoms): 53 s on one H200.", "rough r²SCAN relaxations of a search, in our DFT code (180 atoms): 38 s on 8 vCPUs (AMD EPYC).", "r²SCAN relaxation and single point, in our DFT code (180 atoms): 15 s on one H200.", "single points in HSE06, DD-PBE0, HISS, with the search for lower states, in our DFT code (180 atoms): 36 s on one H200.", "HSE06 relaxation and single point, in our DFT code (180 atoms): 24 s on one H200.", "single points in r²SCAN, HSE06, DD-PBE0, HISS, with the search for lower states, in our DFT code (180 atoms): 147 s on one H200.", "single points in HSE06, with the search for lower states, in our DFT code (180 atoms): 46 s on one H200."]}